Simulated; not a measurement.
{"formula": "Li2B4O7", "space_group": "I4_1cd", "property": "relaxed structure and ground state", "method": {"name": "r²SCAN", "program": "VASP 6.6.1", "in_general": "The crystal is relaxed with density functional theory in VASP, a plane-wave PAW code, using r²SCAN, a meta-GGA functional, with spin. DFT starts from a learned potential's guess (PET-MAD or PET-OMat) where that lies near the starting structure, and from the starting structure too where the guess goes far. A few collinear magnetic orders are tried wherever a moment survives, and the relaxation keeps the starting symmetry unless such an order lowers it. All this is at 0 K, for perfectly ordered crystals, without zero-point energy, spin–orbit coupling, a Hubbard U or long-range dispersion forces. VASP gives the energies, forces and stresses, and our own optimiser moves the atoms and the cell, with the stress corrected for the finite cutoff."}, "values": {"volume_Å3_per_atom": 8.99, "density_g_per_cm3": 2.4, "formation_energy_eV_per_atom": -2.582, "cohesive_energy_eV_per_atom": 6.23, "band_gap_eV": 6.57, "least_direct_gap_eV": 6.64, "magnetic_order": "none"}, "structure": {"cell": {"a": 9.439, "c": 10.489}, "sites": [["Li", "16b", 0.157, 0.1726, 0], ["B", "16b", 0.0521, 0.1128, 0.7414], ["B", "16b", 0.0854, 0.3316, 0.61], ["O", "8a", 0, 0, 0.1621], ["O", "16b", 0.0579, 0.3435, 0.0894], ["O", "16b", 0.0689, 0.1778, 0.3143], ["O", "16b", 0.1362, 0.2195, 0.6762]], "relaxed_in": "r²SCAN", "starting_structure": "a measured one from the Crystallography Open Database", "before_relaxation": {"space_group": "I4_1cd", "cell": {"a": 9.479, "c": 10.29}, "sites": [["Li", "16b", 0.1497, 0.1651, 0], ["B", "16b", 0.0537, 0.1125, 0.7316], ["B", "16b", 0.0861, 0.3319, 0.5999], ["O", "8a", 0, 0, 0.1492], ["O", "16b", 0.0568, 0.3438, 0.0803], ["O", "16b", 0.0671, 0.1776, 0.3054], ["O", "16b", 0.1372, 0.2183, 0.6645]]}}, "measured": ["Measured at an unlisted temperature: a = 9.479 Å and c = 10.290 Å (Muradyan et al., Kristallografiya 34, 1400, 1989; COD 1511473). The relaxed volume is 1.1% larger. In the measured cell, the relaxed fractional coordinates put every atom within 0.14 Å of its measured place."], "notes_on_the_results": {"notes": ["Relaxed Li₂B₄O₇: space group I4_1cd, 52 atoms in the primitive cell, 8.99 Å³ per atom, 2.40 g/cm³", "Neighbours: Li has 5 O (4 at 1.96 to 2.09 and 1 at 2.78 Å) [2 more O at 2.88 to 2.89 Å]. B1 has 4 O at 1.44 to 1.52 Å. B2 has 3 O (1 at 1.35 and 2 at 1.37 Å). O1 has 2 B at 1.44 Å (109° apart) and 2 Li at 2.78 Å. O2 has 2 B at 1.37 and 1.52 Å (120° apart) and 2 Li at 2.00 and 2.09 Å. O3 and O4 have 2 B at 1.35 to 1.51 Å (116 to 126° apart) and 1 Li at 1.96 to 2.05 Å. The shortest Li–B distance is 2.63 Å and Li–Li 3.08 Å.", "Formation energy: −2.582 eV per atom, from bcc Li (space group Im-3m), α-rhombohedral B (space group R-3m) and O₂ molecules.", "Cohesive energy: 6.23 eV per atom, from free atoms. The elements' own are Li 1.58, B 6.16, O 2.81.", "Magnetism: no moments survive from a start with parallel spins.", "Band gap (r²SCAN): 6.57 eV, indirect, from the zone-boundary point k = (0, 0, 1) to Γ. The least direct gap is 6.64 eV, at Γ. Here k is in the reciprocal axes of the conventional cell."]}, "run_times": {"this_calculation": ["The learned potential PET-MAD, first guess at the structure, which DFT may not use (52 atoms): 11 s on 4 vCPUs (Intel Xeon).", "VASP, r²SCAN single point (52 atoms, 16 k-points, spin-polarised, light settings): 8.4 min on 4 vCPUs (AMD EPYC).", "VASP, r²SCAN single point (52 atoms, 75 k-points): 6.2 min on 16 vCPUs (Intel Xeon).", "The learned potential PET-OMat, finite-difference Hessian to precondition DFT's relaxation (52 atoms): 18 s on 4 vCPUs (AMD EPYC).", "VASP, r²SCAN relaxation (52 atoms, 16 k-points, 4 steps): 11 min on 16 vCPUs (Intel Xeon).", "VASP, r²SCAN single point with band energies (52 atoms, 3×3×3 k-mesh, bands at 49 k-points): 17 min on 16 vCPUs (AMD EPYC).", "Together these used 9.7 vCPU-hours."]}}